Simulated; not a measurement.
{"formula": "SrSeO3", "space_group": "P2_1/c", "property": "spin–orbit splittings at the band edges", "method": {"name": "r²SCAN with spin–orbit coupling", "program": "dft", "known_error": "In our tests on 11 semiconductors with no atom heavier than tellurium, r²SCAN's split-off energies were typically 5% under the measured ones (in Carrier and Wei, arXiv:cond-mat/0403409), while its gaps are usually too narrow, and its spin splittings have had only one test against measurement (Sakano et al., arXiv:1205.3005)."}, "notes": ["The bands, and so the gap, were made self-consistent with spin–orbit coupling, with no atom moved.", "The crystal has an inversion, which with time reversal keeps every level twofold, so no band's spins are split.", "Coordinates of k are in the reciprocal axes of the conventional cell.", "The remaining notes are on the crystal's structure and ground state.", "The gap in r²SCAN+rVV10 is typically 20 to 30% too narrow, by our tests."], "caution": "The crystal's structure or ground state is in some doubt; see the notes after the results.", "structure": {"cell": {"a": 5.706, "b": 6.486, "c": 8.132, "beta": 95.38}, "sites": [["Sr", "4e", 0.1454, 0.215, 0.1746], ["Se", "4e", 0.3424, 0.6927, 0.0823], ["O", "4e", 0.0966, 0.6584, 0.5973], ["O", "4e", 0.3539, -0.0628, 0.7657], ["O", "4e", 0.2296, 0.5087, 0.9479]], "relaxed_in": "r²SCAN+rVV10", "starting_structure": "a calculated one from the Alexandria database"}, "values": {"r²SCAN_gap_without_the_coupling_eV": 4.87, "r²SCAN_gap_with_the_coupling_eV": 4.86, "valence_top_at": "zone-boundary point k = (0.5, 0, 0)", "conduction_bottom_at": "Γ", "valence_spin_splitting_meV": 0, "valence_spin_splitting_coefficient_α_eV_Å": 0, "conduction_spin_splitting_meV": 0, "conduction_spin_splitting_coefficient_α_eV_Å": 0}, "ground_state": {"method": "r²SCAN+rVV10", "program": "dft", "energy_above_hull_meV_per_atom": 71, "magnetic_order": "none"}, "notes_on_the_results": {"notes": ["Without the coupling, neither edge is a threefold level that lies clear of the other bands, so no split-off energy is given.", "The remaining notes are on the crystal's structure and ground state.", "The crystal's relaxation moved far from the starting structure.", "The crystal's strongest bonds, judged by their lengths, formed layers before its relaxation, and now form a three-dimensional network.", "The crystal lies 71 meV per atom above another structure of this formula, a measured one (COD 2213989) in space group P2_1/m."]}, "run_times": {"this_property": ["r²SCAN single point (20 atoms, 36 k-points): 25 s on 4 vCPUs (Intel Xeon).", "r²SCAN single point (20 atoms, 126 k-points): 17 s on 16 vCPUs (Intel Xeon).", "r²SCAN single point with band energies (20 atoms, 36 k-points, bands at 94 k-points): 16 s on 16 vCPUs (Intel Xeon).", "r²SCAN single point with band energies (20 atoms, 36 k-points, bands at 10 k-points): 28 s on 4 vCPUs (Intel Xeon).", "r²SCAN+SOC single point with band energies (20 atoms, 36 k-points, with a search for the band edges over many further k-points): 25 s on 16 vCPUs (Intel Xeon).", "Together these used 19 vCPU-minutes."]}}